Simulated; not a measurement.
{"property": "core-level binding energies and their shifts (XPS)", "surface": "Si₀.₅Ge₀.₅(100), with OH on each dimer's Si and H on its Ge, on alternate sides of the row", "species": "What this step leaves on the surface.", "step": "First ligand exchange, on Si₀.₅Ge₀.₅(100), with OH on each dimer's Si and H on its Ge, on alternate sides of the row: AlMe₃ monomer binds at O–H and loses Me as CH₄", "equation": "O–H* + AlMe₃ → O–AlMe₂* + CH₄", "notation": "A star marks what is bound to the surface. Me is methyl. AlMe₃ arrives as a monomer. Such compounds can form dimers or chains, and the energies leave out what it takes to part those.", "molecules": ["AlMe₃, trimethylaluminium (TMA)", "CH₄, methane"], "structure_from": "r²SCAN+rVV10 in our DFT code relaxed it, after a search with a learned potential. In that functional the step's energy is -2.17 eV, where a negative one is downhill. That doesn't show that the step occurs, and the product may have lower forms.", "series": ["Core levels after a step on several surfaces: AlMe₃ monomer binds at X–H and loses Me as CH₄, changing the surface", "Core levels after a step on Si₀.₅Ge₀.₅(100), with OH on each dimer's Si and H on its Ge, on alternate sides of the row: MMe₃ binds at O–H and loses Me as CH₄, changing the central atom M"], "slab": "The slab was cut from the bulk crystal, with 7 atomic layers and an H-capped back. The lowest 2 layers and their H are held. The best arrangements from annealing with the learned potential PET-MAD-S were at most 0.01 eV lower in DFT. Here its cell has 28 Si, 28 Ge, 4 O, 29 H, Al and 2 C in all, on 1.22 nm², which makes 0.82 of the added species per nm². The alloy is one random arrangement, with each layer half Ge and every dimer Si–Ge, whereas Ge gathers at a real face.", "definition": "A binding energy is the energy that takes one electron out of that atom's core shell, with the other electrons relaxed and the nuclei held, as in the main line of an X-ray photoelectron spectrum (XPS). It counts from the clean face's vacuum level, with the substrate's own lines held where they are on the clean face, as spectra are aligned in practice. A measured spectrum counts from the sample's Fermi level, and so lies several eV lower, so it's the distances between the lines here, the substrate's included, that compare with one. A shift is this line less the other, so that a positive one is a higher binding energy. Its initial-state part is the change in the depth of the shell's Kohn–Sham level without a hole, and its final-state part is the rest, which is negative where the hole is better screened. Satellites, multiplets and vibrations are left out.", "method": "Plane-wave PAW DFT in VASP 6.6.1, in r²SCAN, HSE06 and PBEsol, all on that one structure, with a cutoff of 450 eV, real-space projectors, Gaussian smearing of 0.05 eV, a shifted 2×2 mesh, and the Coulomb kernel cut off across the vacuum. The PAW files are Si_GW, Ge_d, O, H, Al_GW and C. Each energy is the difference of two self-consistent total energies, with and without the hole (ΔSCF). The hole is spherical and has no spin, and the rest of the core is frozen. The runs have no spin. The electron leaves the slab. Our own classical correction turns the thin slab, with a hole in every cell, into a thick solid with one hole. It treats the hole as a charge in a layered dielectric (after Komsa and Pasquarello, Phys. Rev. Lett. 110, 095505, 2013), whose permittivity is the slab's own answer to a field in r²SCAN. With a hole the bands' fillings are held, with few or no empty bands, so VASP's warnings of too few bands and of their order are expected. The energy is minimised until a step gains under 3 meV, or for at most 16 steps (twice, if those still gain over 30), in PBEsol from the ground state's orbitals, and then in each other functional from the last one's. That aims at the state which grows out of the ground state, though where the hole pulls an empty level down, electrons can drift into it. Ge's 3d shell is in the valence, so a hole in its 3p shell stands in for one in 3d. HSE06 took one point of that mesh, plus r²SCAN's change from there to the whole mesh. Charges are Bader's, from critic2, and count the hole's own. They're only a rough guide to a shift, since a hole makes its atom's basin swell, and the border between two atoms of one element moves easily. So a species' gain of Bader electrons overstates what the hole draws from the slab, most of all where its atom is bonded to the surface. A bond here is a distance within about 0.4 Å of the sum of two covalent radii. For H that is 0.3 Å, so a line's fragment may be named without an H that bridges to the surface.", "scale": "The calculation gives only differences, so each functional is made to match one measured line of each element, which no shift depends on: Al 2p3/2 at 72.7 eV from the Fermi level in aluminium (as given by Preobrajenski et al., 2021), with HSE06 made to match r²SCAN on AlCl3 gas instead; C 1s at 290.84 eV in CH4 gas (as given by Wang and Chong, 2025); O 1s at 539.9 eV in H2O gas (as given by Ozaki et al., 2016); Ge 3d5/2 at 36.85 eV in GeH4 gas (our estimate from the unresolved doublet's 36.9 eV in Perry and Jolly, 1973, on a later calibration); Si 2p3/2 at 107.1 eV in SiH4 gas (our estimate from the 107.3 eV that Ozaki et al., 2016 give for Si 2p, which we take for the doublet's centre). ", "known_errors": "Our lab check was on bare and ended faces of Si, Ge, diamond and SiC, small organic molecules on Si and Ge, and bare III–V faces. r²SCAN missed 31 measured shifts between two lines of one element in one sample by 0.12 eV on average, or 25% of their mean size (HSE06 by 0.12 eV and PBEsol by 0.14 eV), and by 0.6 at most, and had the right sign in 24 of the 25 of 0.2 eV or more. It missed 6 distances between lines of unlike elements by 0.17 eV on average, or 0.06% (HSE06 by 0.16 eV and PBEsol by 0.24 eV), and by 0.3 at most. In a change of those from one species or surface to another it missed by 0.23 eV, or 25% of the changes' mean size. That met our own marks. It had no case like this one, with such a species on this sort of substrate, so these values' errors may be larger. The scale of Al is set in a metallic crystal, and carries over to other materials less well. On such scales r²SCAN's binding energies of gases were off from measurements by -0.1 to +0.1 eV for Sn, -1.2 to -0.3 eV for Ti, -1.1 to -0.3 eV for Cr, +0.3 to +0.4 eV for Fe and +0.2 to +0.9 eV for Co (at most 0.3%), and no other element was tested. A distance between such a line and another element's has that error too, and shifts between like compounds should be surer. On the molecules by which we chose the PAW files, r²SCAN's shifts differed on average from those of all-electron PySCF, whose whole core relaxes, by 0.15 eV for Al (6%; 6 molecules; 0.09 eV in the final-state part alone), 0.05 eV for C (1%; 10 molecules; 0.03 eV in the final-state part alone), 0.03 eV for O (2%; 8 molecules; 0.05 eV in the final-state part alone), 0.04 eV for Ge (1%; 5 molecules; 0.10 eV in the final-state part alone) and 0.18 eV for Si (7%; 6 molecules; 0.11 eV in the final-state part alone). In tests on a few insulators and semiconductors, a line moved by 0.03 eV on average and 0.16 at most with the holes twice as far apart, at the same coverage (21 holes, in PBEsol); by 0.03 eV on average and 0.10 at most with a thicker slab (9 holes, in PBEsol); by 0.01 eV on average and 0.08 at most with a finer k-mesh (15 holes, in PBEsol); by 0.03 eV on average and 0.13 at most with a cutoff of 600 eV and exact projectors (9 holes, in r²SCAN). Between our thin slabs of one compound, the distance of the substrate's own lines from each other varies by up to about 0.4 eV (0.7 in SrTiO₃). No shift of a surface species from a free molecule was checked against measurements, and such a one also has the error of the face's vacuum level. The lines are for this coverage, and include the field of the species in the other cells. In three PBEsol tests outside metals, a quarter of the coverage moved a line by 0.14 to 0.37 eV, or 14 to 27% of the species' change to the vacuum level. A line also depends on its structure: bonds 0.02 Å shorter moved one molecule's Hf 4f by 0.22 eV.", "substrate": {"about": "Its own lines are of a hole on one atom near the clean slab's middle, which is only 6 Å under its outermost atoms, moved by their initial-state shifts to the mean of that element's atoms there.", "binding_energy_eV": {"Si 2p3/2": {"r²SCAN": 103.64, "HSE06": 103.74, "PBEsol": 103.76}, "Ge 3d5/2": {"r²SCAN": 33.32, "HSE06": 33.42, "PBEsol": 33.37}}, "standard_deviation_of_those_atoms'_levels_in_r²SCAN_eV": {"Si": 0.15, "Ge": 0.1}, "electronic_permittivity_in_the_slab's_middle_in_r²SCAN": 12.2, "change_of_the_vacuum_level_from_the_clean_face's_in_r²SCAN_eV": -0.1}, "lines": [{"line": "Al 2p3/2", "atom": "Al1", "which_is": "Al in C2H6Al, bonded to 2 C, and to O of the surface", "atoms_like_it_with_itself": 1, "bond_lengths_ang": {"C": [1.94, 1.95], "surface O": [1.71]}, "height_over_the_clean_face's_outermost_heavy_atom_ang": 0.9, "binding_energy_eV": {"r²SCAN": 78.61, "HSE06": 78.61, "PBEsol": 78.47}, "shifts": [{"from": "free AlMe3's Al bonded to 3 C", "eV": {"r²SCAN": -0.73, "HSE06": -0.69, "PBEsol": -0.84}, "initial-state_part_in_r²SCAN_eV": 0.8, "final-state_part_in_r²SCAN_eV": -1.53}], "in_r²SCAN": {"bader_charge_without_and_with_the_hole_e": [2.3, 2.39], "species'_gain_of_bader_electrons_with_the_hole": 0.33, "correction_for_the_hole's_images_already_included_eV": 2.82}}, {"line": "C 1s", "atom": "C2", "which_is": "C in C2H6Al, bonded to 3 H and Al", "atoms_like_it_with_itself": 2, "bond_lengths_ang": {"H": [1.09, 1.09, 1.09], "Al": [1.94]}, "height_over_the_clean_face's_outermost_heavy_atom_ang": 1.9, "binding_energy_eV": {"r²SCAN": 288.6, "HSE06": 288.65, "PBEsol": 288.66}, "shifts": [{"from": "free AlMe3's C bonded to 3 H and Al", "eV": {"r²SCAN": -0.86, "HSE06": -0.83, "PBEsol": -0.89}, "initial-state_part_in_r²SCAN_eV": 0.48, "final-state_part_in_r²SCAN_eV": -1.34}], "in_r²SCAN": {"bader_charge_without_and_with_the_hole_e": [-0.78, -1.39], "species'_gain_of_bader_electrons_with_the_hole": 0.11, "range_of_the_like_atoms'_initial-state_shifts_from_this_one_eV": [0.0, 0.13], "correction_for_the_hole's_images_already_included_eV": 3.06}}, {"line": "O 1s", "atom": "O3", "which_is": "surface O bonded to Si, and to Al of the species", "atoms_like_it_with_itself": 1, "bond_lengths_ang": {"Si": [1.62], "species Al": [1.71]}, "height_over_the_clean_face's_outermost_heavy_atom_ang": 0.0, "binding_energy_eV": {"r²SCAN": 535.38, "HSE06": 535.31, "PBEsol": 535.41}, "in_r²SCAN": {"bader_charge_without_and_with_the_hole_e": [-1.64, -0.94], "correction_for_the_hole's_images_already_included_eV": 2.6}}], "agreement_of_the_functionals": {"shifts_whose_sign_they_agree_on": 2, "shifts_whose_sign_they_disagree_on": 0, "their_mean_span": "0.10 eV, or 13% of the shifts' mean size"}, "clean_face's_top_atoms'_binding_energies_in_r²SCAN_eV": ["O bonded to H and Si, 0.0 Å deep: 536.54"], "structure": {"about": "In Å, with z along the outward normal. The atoms with lines are numbered, and the rest of the species and the slab's nearest atoms follow.", "cell_ang": [[11.067, 0.0, 0.0], [0.0, 11.067, 0.0], [0.0, 0.0, 24.0]], "atoms": ["Al1 0.00 0.00 0.00", "C2 -0.65 -1.58 0.92", "O3 -1.13 0.85 -0.96", "H 0.16 -2.22 1.29", "H -1.30 -2.16 0.26", "H -1.26 -1.31 1.79", "C 1.76 0.82 0.10", "H 1.77 1.71 0.74", "H 2.52 0.12 0.47", "H 2.02 1.14 -0.91", "Si -1.53 1.39 -2.44", "H 4.01 1.17 -0.59", "H -0.37 6.93 -0.46", "O 4.86 0.80 -0.85", "H 1.78 -2.10 -1.04", "O -1.00 6.43 -0.99", "H 1.65 3.93 -1.03", "H -3.85 -1.65 -1.01", "Ge -2.42 -0.39 -3.78", "Ge 0.29 2.35 -3.66", "Ge 3.23 -0.52 -3.63", "Ge -3.26 3.14 -2.45", "Si 5.10 0.44 -2.45", "Ge 1.25 4.26 -2.48"]}, "run_times": ["the ground state of a slab in VASP, in PBEsol and then r²SCAN, with its answer to a field (92 atoms): 651 s on 16 vCPUs (Intel Xeon).", "the ground state of a slab in VASP, in PBEsol and then r²SCAN and then HSE06 (92 atoms): 1,504 s on 16 vCPUs (AMD EPYC).", "a core hole of a slab in VASP, in PBEsol and then r²SCAN, 3 runs (92 atoms): 358 to 573 s each on 16 vCPUs (AMD EPYC, Intel Xeon).", "a core hole of a slab in VASP, in PBEsol and then r²SCAN and then HSE06, 3 runs (92 atoms): 823 to 1,365 s each on 16 vCPUs (AMD EPYC, Intel Xeon)."]}